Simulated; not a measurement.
{"formula": "DyCrO4", "space_group": "I4_122", "property": "effective masses", "method": {"name": "r²SCAN+U without spin–orbit coupling or phonons, as the bare bands' conductivity masses, averaged over each edge's carriers at 300 K", "program": "Our DFT code and BoltzTraP2 26.3.1"}, "notes": ["A carrier's mass is the harmonic mean over directions.", "The distance to the next band is the least at one k-point, among the states within 0.1 eV of the edge.", "A density-of-states mass is that of one band with both spins which would hold as many carriers.", "Real 4f levels, which are left out, can lie within the gap, and then take the place of a band edge.", "The moments are held in their order, which a real crystal may have lost at 300 K. Another order, even of nearly the same energy, can halve or double a heavy mass.", "These masses can depend strongly on the U, and with the same U two codes differed by a quarter in one of our tests. Real carriers in such a crystal may hop as small polarons, which are left out.", "Coordinates of k are in the reciprocal axes of the conventional cell.", "The remaining notes are on the crystal's structure and ground state.", "Dy is calculated as trivalent, with its 4f electrons held in the core, so their moment and levels are left out. Its PAW file is pslibrary's, regenerated with an added f projector that was set by agreement with VASP.", "r²SCAN+U can choose the wrong magnetic order, or give one to a crystal that really has none.", "With a U, an order of the d orbitals can distort a crystal far more than it really does."], "caution": "Some of these results are doubtful; see the notes after them.", "values": {"electron_mass_mₑ": 4.1, "electron_masses_by_direction_mₑ": {"in the ab plane": 7.0, "along c": 2.2}, "electron_density_of_states_mass_mₑ": 6.0, "effective_density_of_conduction_states_at_300_K_per_cm3": 3.7e+20, "conduction_bottom_at": "near k = (0.22, 0.22, 0)", "distance_to_the_next_conduction_band_of_its_spin_eV": 0.23, "distance_to_the_conduction_bottom_of_the_other_spin_eV": 0.65, "hole_mass_mₑ": 5.6, "hole_masses_by_direction_mₑ": {"in the ab plane": 9.9, "along c": 3.0}, "hole_density_of_states_mass_mₑ": 8.3, "effective_density_of_valence_states_at_300_K_per_cm3": 6e+20, "valence_top_at": "near k = (0.48, 0.48, 0.44)", "distance_to_the_next_valence_band_of_its_spin_eV": 0.0, "distance_to_the_valence_top_of_the_other_spin_eV": 2.1}, "structure": {"cell": {"a": 7.106, "c": 6.232}, "sites": [["Dy", "4a", 0, 0, 0], ["Cr", "4b", 0, 0, 0.5], ["O", "16g", 0.005, 0.6829, 0.9243]], "relaxed_in": "r²SCAN+U (U = 1 eV on Cr)", "starting_structure": "a measured one from the Crystallography Open Database"}, "ground_state": {"method": "r²SCAN+U", "program": "our DFT code", "energy_above_hull_meV_per_atom": 0, "magnetic_order_without_4f_moments": "ferromagnetic"}, "notes_on_the_results": {"notes": ["HSE06 puts the conduction bottom at Γ, so the electrons' masses may differ from these.", "The gap of these bands, 0.39 eV, is well under HSE06's, 1.98, but HSE06 can overstate the gaps of such compounds, so either may be the nearer.", "The real crystal may be a metal, without these band edges.", "The remaining notes are on the crystal's structure and ground state.", "The crystal's structure is within 0.1 Å of space group I4_1/amd.", "The crystal's relaxation began in space group Imma with 12 atoms in the primitive cell, and didn't keep that symmetry.", "In our tests on oxides of tetravalent or pentavalent Cr, so narrow a gap in r²SCAN with a U was typically a quarter of HSE06's. So it may be several times too narrow, though the only one that we could set against measurement was too wide."], "on_the_method": {"known_error": "We have no test on magnets or on bands as narrow as its electrons' and holes', whose masses depend strongly on the functional and the U, and whose real carriers often hop as small polarons."}}, "run_times": {"this_property": ["Our DFT code, r²SCAN+U single point with band energies, 5 runs (12 atoms, 256 k-points, spin-polarised): from 22 s (bands at 64 k-points) to 37 s (bands at 320 k-points) on 16 vCPUs (AMD EPYC), summing to 2.4 min.", "Our DFT code, r²SCAN+U single point with band energies (12 atoms, 256 k-points, bands at 2 k-points, spin-polarised): 81 s on 4 vCPUs (Intel Xeon).", "BoltzTraP2, band interpolation and Boltzmann transport (12 atoms, 4 bands, 480 irreducible k-points): 6 s on 4 vCPUs (Intel Xeon).", "Together these used 44 vCPU-minutes."]}}